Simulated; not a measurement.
{"formula": "PtTeSe4", "space_group": "C2/m", "property": "point defect", "of": {"defect": "As on Se's site", "site": ["Se", "4i", 0.3791, 0, 0.0923]}, "method": {"name": "DD-RSH-CAM supercell at one k-point, with the atoms held where r²SCAN+rVV10 left them after a search in PBEsol, and corrected for its size", "program": "VASP 6.6.1, with our DFT code for the band gap and the permittivities, and pydefect 0.10.1 for the correction", "known_error": "Four deep acceptors' levels were 0.4 to 1.2 eV deeper than measured."}, "notes": ["Charges from +1 to −1 were calculated, in a supercell of 48 atoms whose images lie 10.1 Å apart. There, at one mean-value k-point, away from Γ, VASP relaxed ten defect structures with PBEsol, and then, with r²SCAN+rVV10, the best at each charge that the defect held. A relaxation stops, often at its first step in the second functional, once it is predicted to gain under 4 meV more in the first or 8 meV in the second, and that gain is counted. One that runs out of steps may have up to 50 meV left. The size correction (after Kumagai and Oba) uses a static permittivity of 13 to 63 by axis, from our DFT code's perturbation theory with r²SCAN. That functional gives this crystal a direct gap of only 0.40 eV, so the permittivity is a rough one, from a coarse k-mesh that avoids the points of high symmetry. Of two sites it is on the one that is lowest at a charge of −1, by 0.22 eV in PBEsol. Its other charges were started only there, and on another site its levels may differ.", "This method can miss carriers that trap themselves on low-spin Co in its oxides, so it may miss one on Pt here, and a shallow level may in truth be deep.", "Only the nearest neighbours are listed, so longer bonds may be left out.", "A shallow level's depth isn't the hybrid's own, since the model takes its mass and permittivity from the study in r²SCAN.", "The remaining notes are on the crystal's structure and ground state.", "Without spin–orbit coupling, a narrow gap in r²SCAN+rVV10 of a compound of Sb, Te, Hg or Tl can be too wide as well as too narrow."], "caution": "Some of these results are doubtful; see the notes after them.", "structure": {"cell": {"a": 12.075, "b": 3.797, "c": 6.588, "beta": 101.02}, "sites": [["Pt", "2a", 0, 0, 0], ["Te", "2d", 0, 0.5, 0.5], ["Se", "4i", 0.1329, 0, 0.3474], ["Se", "4i", 0.3791, 0, 0.0923]], "relaxed_in": "r²SCAN+rVV10", "starting_structure": "a calculated one from the Open Quantum Materials Database"}, "values": {"host_band_gap_eV": 0.32, "stable_charges": [0, -1], "transition_levels": [{"charges": "0/-1", "above_valence_band_eV": 0.0, "below_conduction_band_eV": 0.32, "kind": "shallow acceptor"}]}, "ground_state": {"method": "r²SCAN+rVV10", "program": "our DFT code", "energy_above_hull_meV_per_atom": 63, "magnetic_order": "none"}, "notes_on_the_results": {"notes": ["VASP then ran DD-RSH-CAM on three of the defect's structures and on the perfect cell, with the atoms held. Those are the states that were stable in r²SCAN or might become so, and the hybrid hasn't tested any other charge. The valence-band top is the perfect cell's highest level, moved by r²SCAN's step from its k-point to the true top, and the gap of 0.3 eV is DD-RSH-CAM's by our DFT code. These values leave out spin–orbit coupling, which widens the ground state's gap by 0.02 eV. DD-RSH-CAM's share of exact exchange falls from 100% at short range to 5% at long range, which is the inverse of the crystal's electronic permittivity, and is half way between at 0.4 Å. Where a band edge is made of d levels whose shell isn't full, DD-RSH-CAM's gap can be far too wide: by 1 to 3 eV in the monoxides from MnO to NiO (Liu et al., 2020, J. Phys.: Condens. Matter 32, 015502). In our tests it is 0.7 eV too wide in TiO₂, whose shell is empty, and in LiCoO₂, whose cobalt has no moment, it is 6.5 eV where HSE06 gives 4.2.", "As the Fermi level rises through the gap, the defect's charge goes from 0 to −1. (0/−1) is shallow: no deeper state of its hole was found, and a hydrogen-like model with a calculated band mass of 0.43 free-electron masses binds it by under 0.01 eV. No positive state was found to be stable in the gap (though the crossing (+1/−1) lies only 0.09 eV inside the valence band).", "Counting from the valence-band top, the study from r²SCAN+rVV10's energies, in HSE06's gap of 0.4 eV, has (0/−1) shallow, under 0.01 eV from the valence-band top by a hydrogen-like model.", "At a charge of −1, it has 2 Pt at 2.50 Å and 1 Te at 2.72 Å, where Se had 2 Pt at 2.54 Å and 1 Te at 2.80 Å.", "In DD-RSH-CAM some of the charge is in a band at a charge of 0, so that state is left out.", "These further numbers aren't settled. A state at a charge of 0 isn't counted, since some of the charge is in a band. If it is counted, then by DD-RSH-CAM's own states, at +1, 0 and −1, (0/−1) lies 0.10 eV inside the valence band. The energy of so spread a hole depends on the cell. At its one k-point, the perfect crystal's highest filled level lies 0.32 eV below the valence-band top, and the hole gains up to 0.09 eV by exchange with itself.", "The remaining notes are on the crystal's structure and ground state.", "The crystal's relaxation began in space group P-1 with 6 atoms in the primitive cell, and ended within 0.03 Å of the higher symmetry of space group C2/m."]}, "run_times": {"this_property": ["Our DFT code, r²SCAN DFPT permittivity and Born charges with their ground state, 2 runs (6 atoms): 91 s (72 k-points) and 16 min (288 k-points, 2,160-point k-mesh for the field's response in a reduced basis, 5,376-point k-mesh for the sum of the electric susceptibility) on 16 vCPUs.", "Our DFT code, RPA@r²SCAN dielectric matrix at one q-point with its ground state (6 atoms, 4 k-points, 1,331 empty bands, 150 eV screening cutoff): 26 s on 16 vCPUs (Intel Xeon).", "Our DFT code, DD-RSH-CAM single point, 2 runs (6 atoms, 112 k-points): 98 s to 2.3 min each on 16 vCPUs.", "Our DFT code, DD-RSH-CAM's screened stand-in single point with band energies, 3 runs (6 atoms, 112 k-points): from 3.1 min (bands at 9 k-points) to 4.9 min (bands at 15 k-points) on 16 vCPUs (Intel Xeon), summing to 12 min.", "Our DFT code, r²SCAN single point, 2 runs (6 atoms): 6 s (72 k-points) and 15 s (288 k-points) on 4 vCPUs (AMD EPYC).", "Our DFT code, r²SCAN single point with band energies (6 atoms, 160 k-points, bands at 390 k-points): 10 s on 16 vCPUs (AMD EPYC).", "Our DFT code, r²SCAN single point with band energies, 2 runs (6 atoms, 160 k-points): 14 s (bands at 91 k-points) and 14 s (bands at 90 k-points) on 4 vCPUs (AMD EPYC).", "Our DFT code, HSE06 single point with band energies, 3 runs (6 atoms, 112 k-points): from 3.0 min (bands at 9 k-points) to 4.0 min (bands at 14 k-points) on 16 vCPUs (AMD EPYC), summing to 10 min.", "Our DFT code, HSE06 single point (6 atoms, 112 k-points): 87 s on 16 vCPUs (AMD EPYC).", "Our DFT code, r²SCAN single point with band energies (6 atoms, 128 k-points, bands at 4 k-points): 10 s on 4 vCPUs (AMD EPYC).", "Our DFT code, r²SCAN DFPT Γ-point phonons with their ground state (6 atoms, 72 k-points): 4.5 min on 16 vCPUs (AMD EPYC).", "pydefect, finite-size charge corrections, 11 runs: 2 to 3 s each on 4 vCPUs, summing to 27 s.", "Its runs, timed or not, include those on the perfect crystal, and the semilocal search for the defect's structures."]}}